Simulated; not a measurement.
{"formula": "Li2Pd3B", "space_group": "P4_332", "property": "the elastic constants, and the bulk, shear and Young's moduli, in a hybrid", "method": {"name": "small strains in a hybrid, starting from the crystal as relaxed in HSEsol", "program": "dft", "run_in": "HSEsol", "as_run": ["There are no elastic constants in HSEsol. A strained cell's energy doesn't fit a stress that is linear in the strain, as happens near an instability. That was in r²SCAN at the hybrid's lattice, where the cells are first relaxed, so none was run in the hybrid."], "in_general": "The crystal is strained slightly along each independent direction, in the hybrid that relaxed it and its own magnetic order. Each cell's atoms are relaxed on a coarse k-mesh, and r²SCAN's change of stress on a fine one corrects for that, except in a magnetic or correlated insulator, or where a strain nearly closes r²SCAN's gap. The moduli are Hill's means at 0 K. The DFT code relaxes the crystal and each strained cell's atoms, and gives the stresses. Our own scripts combine them and fit the constants."}, "values": {"bulk_modulus_in_GPa": null, "shear_modulus_in_GPa": null, "Young's_modulus_in_GPa": null}, "structure": {"cell": {"a": 6.715}, "sites": [["Li", "8c", 0.4445, 0.4445, 0.4445], ["Pd", "12d", 0.125, 0.696, 0.554], ["B", "4a", 0.125, 0.125, 0.125]], "relaxed_in": "HSEsol", "starting_structure": "a measured one from the Crystallography Open Database"}, "notes_on_the_results": {"notes": ["There are no elastic constants in HSEsol. A strained cell's energy doesn't fit a stress that is linear in the strain, as happens near an instability. That was in r²SCAN at the hybrid's lattice, where the cells are first relaxed, so none was run in the hybrid."]}, "run_times": {"this_calculation": ["r²SCAN relaxation in a fixed cell for the elastic constants, 3 runs (24 atoms, 9×9×9 k-mesh): from 91 s (3 steps) to 8.4 min (13 steps) on 16 vCPUs (AMD EPYC), summing to 18 min."]}}